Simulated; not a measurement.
{"formula": "Ti4NbFe5", "space_group": "P4/mmm", "property": "electric field gradients and quadrupole couplings", "method": {"name": "r²SCAN", "program": "dft", "known_error": "In our tests on 74 crystals, none a known magnet or with a U, 83 quadrupole couplings lay typically 10% from the measured ones, but small ones can be far off, and in four salts with nearly degenerate d orbitals Fe's Mössbauer splittings were mostly 1.6 to 3 times too large."}, "notes": ["The gradients are for atoms at rest. Vzz is the tensor's principal value of largest size. A coupling is the size of eQVzz/h, for the isotope's tabulated quadrupole moment Q (Stone, IAEA, INDC(NDS)-0833, 2021). A site's number counts its element's sites in the structure's order.", "The gradients are those of the magnetic state, whose order, uneven filling of the orbitals or slight distortion can give a site a gradient or an asymmetry that the structure's symmetry forbids. Where it makes a site's atoms differ, the largest is given. An NQR line leaves out the hyperfine field of that order, which would split it.", "The remaining notes are on the crystal's structure and ground state.", "r²SCAN puts the magnetic metals Cr, Fe and Co too low in energy beside many of their compounds, so one that has been made can seem unstable, most of all where that element is among its competing phases.", "r²SCAN can give a metal moments that are too large, or that the real one lacks, and can choose the wrong order."], "caution": "Some of these results are doubtful; see the notes after them.", "structure": {"cell": {"a": 2.954, "c": 15.028}, "sites": [["Ti", "2g", 0, 0, 0.2059], ["Ti", "2g", 0, 0, 0.402], ["Nb", "1a", 0, 0, 0], ["Fe", "1d", 0.5, 0.5, 0.5], ["Fe", "2h", 0.5, 0.5, 0.107], ["Fe", "2h", 0.5, 0.5, 0.3048]], "relaxed_in": "r²SCAN", "starting_structure": "a calculated one from the Alexandria database"}, "values": {"sites": {"Ti1": {"Vzz_1e21_V_per_m2": 0.19, "asymmetry": 0.48, "isotope": "49Ti", "quadrupole_coupling_size_MHz": 1.15, "highest_NQR_line_MHz": 0.241}, "Ti2": {"Vzz_1e21_V_per_m2": -0.08, "asymmetry": 0.76, "isotope": "49Ti", "quadrupole_coupling_size_MHz": 0.456, "highest_NQR_line_MHz": 0.092}, "Nb": {"Vzz_1e21_V_per_m2": 1.7, "asymmetry": 0.83, "Vzz_axis": "at right angles to c (towards a neighbouring Nb)", "isotope": "93Nb", "quadrupole_coupling_size_MHz": 13.2, "highest_NQR_line_MHz": 2.07}, "Fe1": {"Vzz_1e21_V_per_m2": -0.68, "asymmetry": 0.56}, "Fe2": {"Vzz_1e21_V_per_m2": -0.55, "asymmetry": 0.83}, "Fe3": {"Vzz_1e21_V_per_m2": -0.72, "asymmetry": 0.94}}}, "ground_state": {"method": "r²SCAN", "program": "dft", "energy_above_hull_meV_per_atom": 50, "magnetic_order": "antiferromagnetic"}, "notes_on_the_results": {"notes": ["By Löwdin's projections, Nb's d orbitals hold 4.45 electrons, and dxy + dx²−y² − (dxz + dyz)/2 − dz² is +0.02, with z along the axis of Vzz. These counts move charge from anions to cations, so they compare only between sites with like neighbours, and to about 0.03 electron. A positive imbalance makes Vzz more positive, but uneven p orbitals, which aren't counted, often outweigh it.", "At Ti1, Ti2, Fe1, Fe2 and Fe3, a coarser mesh of k-points may change the gradient by up to a quarter, or by 0.04 × 10²¹ V/m² where it is small.", "Where the asymmetry is near 1, Vzz's sign and axis say little.", "The remaining notes are on the crystal's structure and ground state.", "In its magnetic order, a distortion strains the crystal by up to 0.2%, which is averaged out in the structure that is given."]}, "run_times": {"this_property": ["r²SCAN single point with electric field gradients, 2 runs (20 atoms, spin-polarised): 3.0 min (378 k-points) and 6.1 min (720 k-points) on 16 vCPUs (AMD EPYC).", "r²SCAN single point (20 atoms, 432 k-points, spin-polarised): 3.3 min on 16 vCPUs (AMD EPYC).", "Together these used 3.3 vCPU-hours."]}}